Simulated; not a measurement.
{"formula": "C2H3CuN4S", "space_group": "P2_1/c", "property": "spin–orbit splittings at the band edges", "method": {"name": "r²SCAN with spin–orbit coupling", "program": "dft", "known_error": "In our tests on 11 semiconductors with no atom heavier than tellurium, r²SCAN's split-off energies were typically 5% under the measured ones (in Carrier and Wei, arXiv:cond-mat/0403409), while its gaps are usually too narrow, and its spin splittings have had only one test against measurement (Sakano et al., arXiv:1205.3005)."}, "notes": ["The bands, and so the gap, were made self-consistent with spin–orbit coupling, with no atom moved.", "The crystal has an inversion, which with time reversal keeps every level twofold, so no band's spins are split.", "Coordinates of k are in the reciprocal axes of the conventional cell.", "The remaining notes are on the crystal's structure and ground state.", "r²SCAN+rVV10 puts Cu's and Ag's filled d levels too high, so such a compound's gap is typically 0.6 to 1.1 eV too narrow, and can close."], "structure": {"cell": {"a": 8.516, "b": 4.867, "c": 11.864, "beta": 113.51}, "sites": [["Cu", "4e", 0.0162, 0.0057, 0.3436], ["C", "4e", 0.2009, 0.498, 0.6498], ["C", "4e", 0.4381, 0.2397, 0.6164], ["N", "4e", 0.1067, 0.7169, 0.5932], ["N", "4e", 0.1546, 0.7161, 0.0005], ["N", "4e", 0.274, 0.6232, 0.4986], ["N", "4e", 0.3054, 0.0551, 0.091], ["H", "4e", 0.42, 0.1361, 0.5309], ["H", "4e", 0.4251, 0.0945, 0.6817], ["H", "4e", 0.4364, 0.662, 0.3468], ["S", "4e", 0.1938, 0.1953, 0.2693]], "relaxed_in": "r²SCAN+rVV10", "starting_structure": "a measured one from the Crystallography Open Database"}, "values": {"r²SCAN_gap_without_the_coupling_eV": 2.25, "r²SCAN_gap_with_the_coupling_eV": 2.24, "valence_top_at": "zone-boundary point k = (0.5, 0.5, −0.5)", "conduction_bottom_at": "near k = (0.17, 0.5, 0)", "valence_spin_splitting_meV": 0, "valence_spin_splitting_coefficient_α_eV_Å": 0, "conduction_spin_splitting_meV": 0, "conduction_spin_splitting_coefficient_α_eV_Å": 0}, "ground_state": {"method": "r²SCAN+rVV10", "program": "dft", "energy_above_hull_meV_per_atom": 286, "magnetic_order": "none"}, "notes_on_the_results": {"notes": ["Without the coupling, neither edge is a threefold level that lies clear of the other bands, so no split-off energy is given.", "The remaining notes are on the crystal's structure and ground state.", "Its volume ends 6% smaller than in the measured structure from which it began. The calculation leaves out thermal and zero-point expansion."]}, "run_times": {"this_property": ["r²SCAN single point (44 atoms, 24 k-points): 13 s on 4 vCPUs (AMD EPYC).", "r²SCAN single point (44 atoms, 96 k-points): 25 s on 16 vCPUs (AMD EPYC).", "r²SCAN single point with band energies, 2 runs (44 atoms, 24 k-points): 14 s (bands at 41 k-points) and 19 s (bands at 57 k-points) on 16 vCPUs (AMD EPYC).", "r²SCAN+SOC single point with band energies (44 atoms, 24 k-points, with a search for the band edges over many further k-points): 28 s on 16 vCPUs (AMD EPYC).", "Together these used 24 vCPU-minutes."]}}